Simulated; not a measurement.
{"formula": "LaPdBi", "space_group": "F-43m", "property": "point defect", "of": {"defect": "Sb on Bi's site"}, "method": {"name": "r²SCAN+rVV10 supercell at one k-point, searched from several starting structures in PBEsol, corrected for its size, and set against HSE06's band edges", "program": "VASP 6.6.1, with our DFT code for the band edges and the permittivity, and pydefect 0.10.1 for the correction"}, "notes": ["Charges from +2 to −2 were calculated, in a supercell of 48 atoms whose images lie 11.9 Å apart. There, at one mean-value k-point, away from Γ, VASP relaxed 15 defect structures with PBEsol, and then, with r²SCAN+rVV10, the best at each charge that the defect held. A relaxation stops, often at its first step in the second functional, once it is predicted to gain under 4 meV more in the first or 8 meV in the second, and that gain is counted. One that runs out of steps may have up to 50 meV left. The size correction (after Kumagai and Oba) uses a static permittivity of 21.", "An electron that might trap itself beside it wasn't sought. Only the nearest neighbours are listed, so longer bonds may be left out.", "The remaining notes are on the crystal's structure and ground state.", "The ground state's two gaps alone don't show whether spin–orbit coupling has inverted the bands.", "Without spin–orbit coupling, the gap in r²SCAN+rVV10 of a compound of Pb, Bi or Po can be far wider than the real one, as it is in PbTe and Bi₂Te₃.", "With spin–orbit coupling a gap in r²SCAN+rVV10 is usually too narrow, unless the bands are inverted, so it needn't be nearer the real one than the gap without."], "caution": "Some of these results are doubtful; see the notes after them.", "values": {"host_band_gap_eV": 0.48, "stable_charges": [0], "transition_levels": [], "formation_energy_with_fermi_level_at_valence_band_top_eV": {"0": 0.07}, "formation_energy_with_fermi_level_in_mid_gap_eV": 0.07, "growth_for_these_energies": {"favours_the_defect": "most", "chemical_potentials_from_elements_at_0_K_eV": {"Sb": -0.52, "Bi": -0.01}, "in_equilibrium_with": ["solid LaPdSb from the Materials Project"]}}, "structure": {"cell": {"a": 6.888}, "sites": [["La", "4a", 0, 0, 0], ["Pd", "4c", 0.25, 0.25, 0.25], ["Bi", "4b", 0.5, 0.5, 0.5]], "relaxed_in": "r²SCAN+rVV10", "starting_structure": "a calculated one from the Materials Project"}, "ground_state": {"method": "r²SCAN+rVV10", "program": "our DFT code", "energy_above_hull_meV_per_atom": 0, "magnetic_order": "none"}, "notes_on_the_results": {"notes": ["Aligned by the mean electrostatic potential, HSE06's valence-band top lies 0.10 eV below r²SCAN+rVV10's, and its conduction-band bottom 0.02 eV above r²SCAN+rVV10's, whose gap is 0.36 eV with the supercell's settings. These values leave out spin–orbit coupling, which narrows the ground state's gap by 0.19 eV. Unless it is said below, a deep level stays put while those edges move, so its depth changes by that edge's shift.", "The defect is neutral at every Fermi level, with no level in the gap.", "At a charge of 0, it has 4 Pd at 2.91 Å and 6 La at 3.43 Å, where Bi had 4 Pd at 2.98 Å and 6 La at 3.44 Å.", "Much of the conduction-band bottom lies on La, whose 4f levels r²SCAN+rVV10 misplaces, so the defect's levels are less sure than usual."], "on_the_method": {"known_error": "This sort of defect wasn't checked systematically, but donors' levels deeper than 0.1 eV were 0.4 eV from measured ones on average, and anion vacancies' 0.6 eV; formation energies were 0.5 eV off for Schottky and Frenkel pairs, nearly all in halides, and a like calculation of neutral oxygen vacancies was 0.8 eV off."}}, "run_times": {"this_property": ["Our DFT code, r²SCAN single point, 2 runs (3 atoms): 5 s (5×5×5 k-mesh) and 5 s (8×8×8 k-mesh) on 4 vCPUs (AMD EPYC).", "Our DFT code, r²SCAN single point with band energies, 2 runs (3 atoms, 7×7×7 k-mesh): 4 s (bands at 8 k-points) and 7 s (bands at 69 k-points) on 4 vCPUs (AMD EPYC).", "Our DFT code, HSE06 single point with band energies (3 atoms, 6×6×6 k-mesh, bands at 1 k-point): 10 s on 16 vCPUs (AMD EPYC).", "Our DFT code, r²SCAN single point with band energies (3 atoms, 6×6×6 k-mesh, bands at 4 k-points): 3 s on 4 vCPUs (Intel Xeon).", "Our DFT code, r²SCAN DFPT Γ-point phonons, permittivity and Born charges with their ground state (3 atoms, 8×8×8 k-mesh, 12×12×12 k-mesh for the density and further k-points of its own for the field's response): 52 s on 4 vCPUs (Intel Xeon).", "pydefect, finite-size charge corrections, 12 runs: 2 to 3 s each on 4 vCPUs (AMD EPYC), summing to 28 s.", "Its runs, timed or not, include those on the perfect crystal, and any on an element, but not those behind its hull of competing phases."]}}